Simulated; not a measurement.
{"material": "amorphous Sb₄₉As₅Se₃₀Te₁₆", "family": "selector and phase-change alloys", "design": {"base": "Sb", "second": "As", "second_percent": 5, "third": "Se", "third_percent": 30, "fourth": "Te", "fourth_percent": 16}, "nominal_atomic_percent": {"As": 5.0, "Sb": 49.0, "Se": 30.0, "Te": 16.0}, "method": "One cell of this glass, which learned potentials quenched from the melt and DFT then relaxed. One cell's values scatter about the glass's. The melts were cooled under a load, which was chosen to bring six trial glasses near their measured densities. So fast a quench leaves more disorder than a real glass has, and the composition may really crystallise or unmix. VASP then calculated the cells in r²SCAN+rVV10 at one k-point, without spin. A cell counts as relaxed if no force is over 0.15 eV/Å. A learned potential proposes how the ions follow a strain or a field, and directions in which it slides are pinned. That can leave one cell's modulus a fifth too high. The moduli are Voigt's averages, an upper bound. Neighbours are counted within 0.4 Å of the sum of their covalent radii but not across four-membered rings, and their means are over the atoms. The mean bond length averages each kind of bond's median. The formation energy is from the elements' crystals and molecules, whose runs had their own cutoff and k-meshes, with no correction. The electrons' responses are plain r²SCAN's. The spectrum is of independent electrons on a finer mesh, with the empty bands raised by HSE06's shift. Tauc's line is fitted where α is 100,000 to 400,000 per cm. The index is at 1550 nm, from that spectrum alone. The index leaves out the defects' absorption, below the Tauc gap or under 0.25 eV in r²SCAN. A nearly gapless cell's index can be a fifth from the others'.", "check_against_measurements": {"summary": "Against measurements on chalcogenide films and glasses, this method's mean error, and its root-mean-square error in a change, were: density 3% low and 4% (32 cases, and 1 with no value); Young's modulus 14% low and 20% (32 cases); index 7% high and 11% (18 cases); dielectric constant κ 4% high and 24% (8 cases, and 2 with no value); Tauc gap 22% low and 29% (27 cases). Over amorphous materials of all sorts, they were 1% high and 2% for 50 bond lengths, and 1% high and 13% for 53 coordination numbers. Between like materials the Tauc gap did no better than predicting no change. There were too few cases to judge dielectric constant κ. No formation energy or thermal conductivity was compared.", "properties": {"density": {"bar": "met", "least_change_taken_as_resolved": "10%"}, "Young's modulus": {"bar": "missed, with an error in a change of 20%, against a bar of 13% and 44% for predicting no change", "least_change_taken_as_resolved": "22%"}, "refractive index": {"bar": "missed, with an error in a change of 11%, against a bar of 3.5% and 22% for predicting no change", "least_change_taken_as_resolved": "13%"}, "mean bond length": {"bar": "missed, with an error in a change of 2.7% among films, against a bar of 2% and 22% for predicting no change", "least_change_taken_as_resolved": "4%"}, "mean coordination number": {"bar": "missed, with an error in a change of 13% (15% among films), against a bar of 10% and 69% for predicting no change", "least_change_taken_as_resolved": "17%"}}, "failed": {"Tauc gap, between like materials": "an error in a change of 29%, against a bar of 9% and 24% for predicting no change"}}, "atoms_in_the_cell": {"As": 5, "Sb": 49, "Se": 30, "Te": 16}, "density_g_per_cm3": 5.557, "youngs_modulus_gpa": 21.513, "mean_coordination": 2.72, "mean_bond_length_angstrom": 2.758, "formation_energy_ev_per_atom": -0.052, "bulk_modulus_gpa": 17.528, "shear_modulus_gpa": 8.303, "failures": [], "structure_from_the_learned_potential": {"cubic_cell_side_angstrom": 14.514, "positions_angstrom": {"As": [[10.331, 8.739, 7.319], [7.475, 6.478, 6.487], [6.302, 5.228, 3.002], [11.465, 7.78, 1.758], [6.908, 9.769, 4.887]], "Sb": [[0.377, 11.142, 10.065], [4.61, 3.68, 6.366], [0.062, 5.269, 9.597], [13.142, 9.898, 1.697], [13.106, 5.907, 2.977], [10.011, 2.256, 13.583], [3.478, 13.748, 8.893], [14.353, 1.334, 2.411], [0.993, 8.519, 7.631], [5.312, 7.146, 14.424], [9.224, 12.12, 7.139], [7.933, 4.032, 10.125], [3.502, 11.958, 13.928], [12.467, 8.967, 5.331], [9.687, 0.226, 1.088], [10.972, 9.05, 9.943], [3.387, 7.608, 10.687], [3.347, 8.404, 1.619], [2.278, 3.603, 2.426], [5.586, 12.866, 12.081], [6.219, 2.997, 1.514], [5.719, 11.832, 9.332], [13.621, 4.264, 13.818], [8.572, 6.155, 1.982], [9.95, 6.065, 7.412], [2.184, 13.974, 2.722], [11.319, 0.464, 8.801], [7.219, 7.851, 11.441], [2.632, 0.888, 6.196], [2.983, 3.489, 12.139], [5.971, 5.397, 8.405], [10.368, 12.361, 12.067], [0.179, 8.527, 14.153], [7.252, 4.142, 5.232], [11.097, 2.586, 4.297], [6.902, 14.142, 0.733], [10.397, 8.168, 13.756], [4.476, 7.393, 4.041], [13.454, 13.925, 5.712], [4.633, 10.929, 5.776], [7.794, 9.594, 7.437], [7.892, 12.255, 4.541], [9.773, 8.172, 3.826], [5.171, 10.666, 1.509], [6.26, 1.559, 7.569], [11.823, 3.151, 8.085], [0.621, 12.988, 13.799], [6.351, 1.118, 12.796], [14.47, 1.21, 10.944]], "Se": [[0.409, 5.842, 1.037], [8.482, 10.0, 10.784], [7.483, 8.279, 0.899], [9.164, 2.933, 8.088], [11.672, 11.544, 9.882], [8.701, 0.89, 11.706], [14.218, 10.815, 12.661], [12.715, 7.422, 12.82], [10.733, 0.14, 6.292], [0.657, 2.212, 13.759], [2.871, 9.167, 5.197], [4.778, 5.262, 11.3], [5.627, 8.061, 9.312], [7.775, 13.435, 8.906], [2.455, 6.431, 8.383], [2.795, 10.284, 9.521], [4.533, 12.269, 3.453], [2.018, 13.865, 11.174], [5.102, 14.16, 6.261], [10.434, 5.153, 4.689], [9.26, 6.275, 10.213], [13.849, 14.342, 8.7], [4.824, 1.326, 9.729], [1.057, 11.781, 1.621], [4.962, 9.118, 12.73], [14.462, 8.488, 3.485], [14.055, 8.604, 9.852], [10.881, 10.685, 14.123], [1.638, 13.142, 5.45], [3.928, 4.172, 0.46]], "Te": [[1.746, 2.985, 9.393], [10.229, 11.049, 3.515], [1.201, 5.723, 12.224], [2.328, 5.58, 4.467], [0.002, 2.399, 5.045], [12.494, 13.792, 3.019], [13.545, 6.636, 6.595], [12.269, 3.68, 10.812], [8.573, 1.636, 3.288], [7.587, 11.841, 13.708], [7.772, 4.104, 13.9], [4.082, 1.796, 3.774], [13.53, 11.147, 6.824], [12.329, 14.235, 13.023], [11.755, 3.589, 1.606], [3.429, 0.189, 0.162]]}}, "structure_relaxed_by_dft": {"cubic_cell_side_angstrom": 14.756, "positions_angstrom": {"As": [[10.557, 8.778, 7.57], [7.553, 6.549, 6.687], [6.493, 5.416, 2.989], [11.658, 8.13, 1.79], [7.102, 9.823, 5.336]], "Sb": [[0.455, 11.409, 10.24], [5.081, 3.501, 6.366], [0.308, 5.204, 9.623], [13.485, 10.144, 1.793], [13.262, 6.122, 2.856], [9.962, 2.409, 13.694], [4.123, 14.03, 9.157], [14.497, 0.917, 2.338], [1.127, 8.736, 7.869], [5.406, 7.222, 14.669], [9.634, 12.094, 7.37], [7.844, 4.037, 10.18], [3.269, 11.71, 14.697], [12.693, 9.175, 5.494], [9.789, 0.399, 1.017], [11.216, 9.064, 10.201], [3.546, 7.871, 10.873], [3.5, 8.459, 1.725], [2.161, 3.568, 2.451], [5.575, 12.878, 12.378], [6.295, 3.162, 1.524], [6.281, 12.132, 9.657], [13.938, 4.447, 13.98], [8.766, 6.376, 1.911], [10.048, 6.124, 7.646], [2.158, 13.977, 2.833], [11.562, 0.34, 8.961], [7.206, 7.964, 11.589], [2.37, 1.159, 6.083], [3.052, 3.718, 12.502], [5.903, 5.346, 8.431], [10.428, 12.43, 12.243], [0.265, 8.966, 14.36], [7.544, 4.356, 5.192], [11.241, 3.065, 4.148], [7.021, 14.4, 0.72], [10.742, 8.443, 13.98], [4.449, 7.287, 4.161], [13.508, 14.072, 5.795], [4.677, 10.87, 5.987], [8.054, 9.723, 7.855], [8.006, 12.323, 4.951], [9.771, 8.518, 3.716], [5.368, 10.689, 1.756], [6.694, 1.297, 7.265], [11.821, 3.084, 8.286], [0.211, 13.542, 13.847], [6.35, 0.882, 12.892], [14.63, 1.371, 11.073]], "Se": [[0.434, 5.969, 1.01], [8.806, 10.033, 11.152], [7.686, 8.37, 0.587], [9.121, 3.019, 8.156], [11.889, 11.563, 10.208], [8.759, 0.871, 11.916], [14.396, 11.149, 12.864], [13.094, 7.741, 13.073], [10.919, 0.144, 6.448], [0.732, 2.397, 13.874], [2.909, 9.125, 5.336], [4.821, 5.587, 11.694], [5.71, 8.395, 9.467], [8.268, 13.669, 8.995], [2.595, 6.631, 8.559], [2.878, 10.719, 9.711], [4.66, 12.23, 3.738], [1.573, 14.139, 11.698], [4.764, 14.24, 6.641], [10.664, 5.53, 4.711], [9.245, 6.278, 10.242], [14.17, 0.099, 8.695], [5.554, 1.493, 9.629], [1.387, 11.578, 1.77], [5.159, 9.234, 12.97], [14.665, 8.601, 3.564], [14.458, 8.848, 10.112], [11.171, 10.963, 14.386], [1.547, 13.527, 5.611], [3.929, 4.343, 0.651]], "Te": [[2.048, 2.895, 9.724], [9.587, 11.271, 2.862], [1.162, 5.901, 12.288], [2.237, 5.528, 4.496], [14.608, 2.279, 4.855], [12.63, 13.699, 3.108], [13.808, 6.947, 6.844], [12.508, 4.001, 10.835], [8.765, 1.833, 3.252], [7.67, 12.018, 14.049], [7.792, 4.209, 14.11], [3.926, 1.577, 3.63], [13.756, 11.329, 6.987], [12.385, 14.577, 12.85], [11.862, 3.837, 1.448], [3.455, 14.562, 0.245]]}}, "run_times": ["melt and quench on a learned NEP in LAMMPS, and an anneal on PET-MAD-S 1.6, 6 runs (100 atoms): 1,183 to 1,422 s each on 4 vCPUs (AMD EPYC).", "r²SCAN+rVV10 relaxation in VASP, 6 runs (100 atoms): 610 to 2,421 s each on 16 vCPUs (AMD EPYC, Intel Xeon).", "r²SCAN response to a field in VASP, 4 runs (100 atoms): 3,183 to 7,490 s each on 16 vCPUs (AMD EPYC, Intel Xeon).", "r²SCAN+rVV10 force constants in VASP, 2 runs (100 atoms): 539 to 724 s each on 16 vCPUs (AMD EPYC).", "r²SCAN+rVV10 elastic constants in VASP, 6 runs (100 atoms): 800 to 1,420 s each on 16 vCPUs (AMD EPYC, Intel Xeon).", "HSE06 levels in VASP, 4 runs (100 atoms): 148 to 286 s each on 16 vCPUs (AMD EPYC, Intel Xeon).", "r²SCAN optical spectrum in VASP, 4 runs (100 atoms): 480 to 1,026 s each on 16 vCPUs (AMD EPYC, Intel Xeon)."]}